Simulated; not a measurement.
{"formula": "Ag2In2GeO6", "space_group": "C2/m", "property": "effective masses", "method": {"name": "r²SCAN without spin–orbit coupling or phonons, as the bare bands' conductivity masses, averaged over each edge's carriers at 300 K", "program": "The DFT code and BoltzTraP2 26.3.1"}, "notes": ["A carrier's mass is the harmonic mean over directions.", "The distance to the next band is the least at one k-point, among the states within 0.1 eV of the edge.", "Coordinates of k are in the reciprocal axes of the conventional cell.", "The remaining notes are on the crystal's structure and ground state.", "r²SCAN puts Cu's and Ag's filled d levels too high, so such a compound's gap is typically 0.8 to 1.5 eV too narrow, and can close."], "caution": "Some of these results are doubtful; see the notes after them.", "values": {"electron_mass_mₑ": 0.4, "electron_masses_by_direction_mₑ": {"at 4° from [101]": 0.35, "along b": 0.39, "at 4° from [10−1]": 0.46}, "electron_density_of_states_mass_mₑ": 0.39, "effective_density_of_conduction_states_at_300_K_per_cm3": 6.2e+18, "conduction_bottom_at": "Γ", "distance_to_the_next_conduction_band_eV": 3.9, "hole_mass_mₑ": 1.9, "hole_masses_by_direction_mₑ": {"at 6° from [10−1]": 1.4, "along b": 1.5, "at 2° from [101]": 4.5}, "hole_density_of_states_mass_mₑ": 3.2, "effective_density_of_valence_states_at_300_K_per_cm3": 1.4e+20, "valence_top_at": "near k = (0.16, 0, −0.35)", "distance_to_the_next_valence_band_eV": 0.93}, "structure": {"cell": {"a": 5.431, "b": 9.468, "c": 6.268, "beta": 96.61}, "sites": [["Ag", "4g", 0, 0.1563, 0], ["In", "4h", 0, 0.3368, 0.5], ["Ge", "2c", 0, 0, 0.5], ["O", "4i", 0.3133, 0, 0.659], ["O", "8j", 0.123, 0.1524, 0.3308]], "relaxed_in": "r²SCAN", "starting_structure": "a calculated one from the Alexandria database"}, "ground_state": {"method": "r²SCAN", "program": "dft", "energy_above_hull_meV_per_atom": 70, "magnetic_order": "none"}, "notes_on_the_results": {"notes": ["The gap of these bands, 0.99 eV, is well under HSE06's with spin–orbit coupling, 1.93, so their edges may be other states than the real ones, or have other shapes."], "on_the_method": {"known_error": "These bands' gap is far from HSE06's, which our tests don't cover, and a light band's mass can then be off by a factor of two or more."}}, "run_times": {"this_property": ["r²SCAN single point with band energies, 5 runs (11 atoms, 144 k-points): from 10 s (bands at 114 k-points) to 14 s (bands at 283 k-points) on 16 vCPUs (AMD EPYC), summing to 58 s.", "r²SCAN single point with band energies (11 atoms, 144 k-points, bands at 1 k-point): 13 s on 4 vCPUs (AMD EPYC).", "BoltzTraP2, band interpolation and Boltzmann transport (11 atoms, 2 bands, 618 irreducible k-points): 7 s on 4 vCPUs (AMD EPYC).", "Together these used 17 vCPU-minutes."]}}